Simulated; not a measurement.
{"step": "cyclo[CH(SiH3)CHCHCHCH]* → (Cp)* + SiH3*", "abbreviations": {"Cp": "cyclopentadienyl, C5H5"}, "face": "TaSi₂(10-12)", "about": "Part of a network of reactions for the thermal atomic layer deposition of TaSi2 on itself. The slab was cut from the crystal at rev-vdW-DF2's lattice (a = 4.800, c = 6.586 Å), and is 7.6 Å thick, with its lowest 52% of atoms held and Si outermost. In rev-vdW-DF2 it had the lowest surface energy of 24 endings of 6 low-index faces that aren't polar, each in its smallest cell, at chemical potentials midway between those of the film's equilibria with its two neighbouring solids. In rev-vdW-DF2's tests of this slab with Cl, CO and an adatom, a finer k-mesh than the energies' moved an energy of adsorption by up to 0.009 eV (0.6%), a wider cell (where the site was the same) by 0.01 eV (0.7%), and more held layers by 0.06 eV (3.8%), where the percentages are of those energies' mean size.", "method": "Plane-wave PAW DFT in our DFT code. rev-vdW-DF2 made the structures and vibrations, from starts that learned potentials proposed, and r²SCAN+rVV10, optB88-vdW and RPBE are single points on those structures. optB88-vdW is close kin to rev-vdW-DF2, so their agreement shows little, and RPBE has no dispersion, so it binds large fragments too weakly. A star marks what is adsorbed. Each fragment is alone in its cell on a clean face, where a film that grows is crowded and rough. Energies are electronic, with no zero-point energy unless they say so. The slab is Ta27Si60, with its lowest 45 atoms held, in a cell of 1.53 nm² by 25 Å, with a dipole correction. Its k-mesh is 2×2 shifted for structures and 3×3 shifted for energies, which are extrapolated from a Gaussian smearing of 0.2 eV. Each energy had a search for lower electronic states. rev-vdW-DF2's also tested for a magnet, and the other methods have spin only where it found one. Wavenumbers are with the slab held still, so by the reduced mass the stretch of a bond to one of its atoms is too low, by up to about half where that atom is much the lighter. Reactants and products are each at their lowest found, and apart, from runs that aren't among those timed here. For a metal complex that any cycle doses, a whole silane, H2, O2, O3 and N2O, that is only among the forms in which it lands from the gas. Free molecules and solids were relaxed in rev-vdW-DF2 too, in cells and meshes of their own, and each method has one cutoff for them and the slab. Atoms count as bonded within 1.22 times the sum of their covalent radii plus 0.1 Å, and hollows of different stacking aren't told apart.", "search": "The learned potential PET-MAD began 18 scans and 40 guesses with the bonds half made, and refined the lowest, which it also tried at 24 other places. Another learned potential climbed from 32 copies of the lowest tops. DFT tried 5 of the lowest paths, and a lower one may exist. Moves between sites and conformers are taken to be faster than the step. One calculator jumped between all these structures, which is the likely cause of any warning on its trajectory's energy.", "known_errors": ["Against 15 barriers of small molecules on Ru, Rh, Ir and NiAl, derived from measurements (three are those of functionals that match molecular beams, one of them RPBE), the mean absolute error was 0.41 eV (46% of the mean size) in rev-vdW-DF2, 0.50 (55%) in r²SCAN+rVV10, 0.35 (39%) in optB88-vdW and 0.16 (18%) in RPBE. On average rev-vdW-DF2 put the 7 from the gas 0.56 eV (77%) too low, the 5 splittings on the surface 0.29 eV (31%) too low and the 3 recombinations 0.28 eV (22%) too high. In rev-vdW-DF2, 29 differences between them of over 0.2 eV (0.87 on average) were 58% off, and 86% had the right sign. So rev-vdW-DF2 missed our pass mark (0.2 eV and 25%, with differences under 50% off and 85% right in sign). RPBE met it. Trends between faces are barely tested. No measured case had a halogen, a precursor or a large ligand, or was on Mo or a silicide.", "A random 162 steps were searched again on PET-MAD alone, about three times as hard and from another seed. In rev-vdW-DF2 its top was over 0.1 eV lower (about 14% of a typical barrier) in 24, and that much higher in 11. Only 10 of the lower ones were converged saddles that lead to the products, and those were at most 0.5 eV lower.", "As a test of the program alone, VASP made r²SCAN+rVV10 single points on the same structures for 1099 steps of smaller fragments without spin. Its barriers differed from our DFT code's by a mean 0.004 eV (0.6% of their mean size), and by at most 0.03."], "outcome": "The top is a saddle that was converged on DFT's forces, with a negative curvature along its mode. DFT relaxations from its two sides gave the structures before and after it. Those could stop at 0.05 eV/Å, so either may be a shelf and no true minimum.", "top_above_the_reactants_eV": {"rev-vdW-DF2": 0.26, "r²SCAN+rVV10": 0.31, "optB88-vdW": 0.42, "RPBE": 0.21, "range": "0.21 eV, 70% of their mean size (0.16 eV without RPBE)"}, "top_above_the_free_molecule_eV": {"rev-vdW-DF2": -0.89, "r²SCAN+rVV10": -1.02, "optB88-vdW": -0.69, "RPBE": 0.29, "range": "1.31 eV, 181% of their mean size (0.33 eV without RPBE)", "signs": "differ, but only by RPBE's"}, "reaction_energy_eV": {"rev-vdW-DF2": -0.55, "r²SCAN+rVV10": -0.6, "optB88-vdW": -0.49, "RPBE": -0.48, "range": "0.12 eV, 23% of their mean size (0.11 eV without RPBE)", "signs": "agree"}, "rates": {"about": "By transition-state theory, at kT/h over the highest in free energy of the top and the two sides, with no tunnelling, diffusion or count of equivalent paths. Where two fragments meet, a constant is per site, and is to be multiplied by both coverages. The adsorbate's atoms vibrate harmonically on a rigid slab, with imaginary modes and those under 50 cm⁻¹ raised to that, which understates the entropy of what is loosely bound.", "°C": [200, 300, 400], "forward": {"rev-vdW-DF2_zero_point_change_to_the_top_eV": -0.06, "rev-vdW-DF2_prefactor_over_the_top_at_300_°C_per_s": "6.5e+12", "log10_rate_constant_per_s": {"rev-vdW-DF2": [10.7, 11.1, 11.4], "r²SCAN+rVV10": [10.1, 10.6, 11.0], "optB88-vdW": [9.0, 9.7, 10.2], "RPBE": [11.2, 11.5, 11.7], "range": [2.2, 1.8, 1.5], "range_without_RPBE": [1.7, 1.4, 1.2]}}, "backward": {"rev-vdW-DF2_zero_point_change_to_the_top_eV": -0.03, "rev-vdW-DF2_prefactor_over_the_top_at_300_°C_per_s": "3.3e+12", "log10_rate_constant_per_s": {"rev-vdW-DF2": [4.3, 5.7, 6.7], "r²SCAN+rVV10": [3.1, 4.7, 5.9], "optB88-vdW": [3.1, 4.8, 5.9], "RPBE": [5.5, 6.7, 7.6], "range": [2.4, 2.0, 1.7], "range_without_RPBE": [1.2, 1.0, 0.8]}}, "from_the_gas": {"about": "Of an ideal gas that is trapped at every collision, and then either leaves or takes this step, on 15 sites a nm².", "collisions_per_site_and_s_at_10_Pa": [8200.0, 7500.0, 6900.0], "log10_chance_per_collision": {"rev-vdW-DF2": [0.0, 0.0, 0.0], "r²SCAN+rVV10": [0.0, 0.0, 0.0], "optB88-vdW": [0.0, -0.1, -0.6], "RPBE": [-8.7, -8.2, -7.7], "range": [8.7, 8.2, 7.7], "range_without_RPBE": [0.0, 0.1, 0.6]}}}, "in_rev-vdW-DF2": {"apart": {"cyclo[CH(SiH3)CHCHCHCH]*": "C to 1 Si (×2); C to 1 Ta (×2)", "(Cp)*": "C to 1 Ta (×2); C to 1 Si", "SiH3*": "Si to 1 Si and 1 Ta; H to 1 Ta"}, "along_the_path": {"before": {"eV_against_the_top_on_the_structures_mesh": -0.16, "parting_Si1–C5_Å": 2.0, "bonded": "Si to 1 Si and 2 Ta; H to 1 Ta (×2); C to 1 Si"}, "top": {"eV_against_the_top_on_the_structures_mesh": 0.0, "parting_Si1–C5_Å": 2.54, "bonded": "Si to 2 Si and 2 Ta; H to 1 Ta (×2); C to 1 Si"}, "after": {"eV_against_the_top_on_the_structures_mesh": -0.31, "parting_Si1–C5_Å": 4.07, "bonded": "Si to 2 Si and 2 Ta; H to 1 Ta (×3); C to 1 Si and 1 Ta"}}, "at_the_top": {"bonds_to_the_slab_Å": {"Si1–Ta(s)": [2.58, 2.6], "Si1–Si(s)": [2.88, 2.88], "H2–Ta(s)": [1.91], "H4–Ta(s)": [1.92], "C7–Si(s)": [2.03]}, "own_bonds_Å": {"Si1–H2": 1.72, "Si1–H3": 1.49, "Si1–H4": 1.7, "C5–C7": 1.48, "C7–C9": 1.47, "C9–C11": 1.37, "C5–C13": 1.39, "C11–C13": 1.43}, "bader_charge_e": -0.81, "bader_charges_e": {"Si1": 1.38, "C5": -0.15, "C7": -0.49, "C9": -0.04, "C11": -0.03, "C13": -0.03}, "work_function_eV": {"clean": 4.94, "with_it": 4.28}, "d_band_centre_of_the_bonded_atoms_when_clean_eV": 0.62, "largest_move_of_a_slab_atom_Å": 0.16, "wavenumbers_cm-1": "135i 64 82 105 135 197 211 255 306 539 559 573 619 640 670 736 791 804 812 859 885 912 935 965 985 1048 1054 1067 1102 1204 1276 1381 1391 1458 1470 1496 2152 2980 3103 3110 3121 3133", "structure_Å": "Si1 0.00 0.00 1.05; H2 -0.18 1.69 0.80; H3 -0.93 -0.27 2.17; H4 1.38 -0.98 1.22; C5 1.42 1.19 2.78; H6 0.67 1.97 2.86; C7 2.69 1.34 2.04; H8 3.13 2.35 2.06; C9 3.53 0.23 2.51; H10 4.53 0.02 2.14; C11 2.82 -0.52 3.42; H12 3.16 -1.45 3.89; C13 1.54 0.08 3.61; H14 0.76 -0.30 4.27; Ta(s) 0.04 1.49 -1.08; Ta(s) 1.39 -1.33 -0.67; Si(s) -2.44 0.42 -0.42; Si(s) 2.48 1.05 0.04"}}, "notes": ["cyclo[CH(SiH3)CHCHCHCH]* is taken as it lands from the gas, with no full bond from its Si to the slab. A form with one may be much lower, and may be the one in which it lands on another face."], "run_times": ["a search for a fragment's poses with the learned potential PET-MAD (101 atoms): 1,249 s on 16 vCPUs (AMD EPYC).", "a search for a step's saddles with the learned potential PET-MAD (101 atoms): 958 s on 16 vCPUs (Intel Xeon).", "rev-vdW-DF2 search for a saddle and its ends in our DFT code, with the learned potential PET-MAD choosing the steps, 2 runs (101 atoms): 1,604 to 5,258 s each on 16 vCPUs (AMD EPYC, Intel Xeon).", "rev-vdW-DF2 relaxation of a slab in our DFT code (87 atoms): 36 s on 16 vCPUs (AMD EPYC).", "rev-vdW-DF2 single point on a slab in our DFT code, with a search for lower electronic states, 3 runs (87 to 101 atoms): 24 to 1,081 s each on 16 vCPUs (AMD EPYC, Intel Xeon).", "r²SCAN+rVV10 single point on a slab in our DFT code, with a search for lower electronic states, 2 runs (87 to 101 atoms): 135 to 259 s each on 16 vCPUs (AMD EPYC).", "optB88-vdW single point on a slab in our DFT code, with a search for lower electronic states, 2 runs (87 to 101 atoms): 43 to 117 s each on 16 vCPUs (AMD EPYC, Intel Xeon).", "RPBE single point on a slab in our DFT code, with a search for lower electronic states, 2 runs (87 to 101 atoms): 48 to 56 s each on 16 vCPUs (AMD EPYC).", "searches for saddles and their ends with a learned potential, and not DFT (101 atoms): 29 s on one shared H100.", "rev-vdW-DF2 force constants of an adsorbate by finite differences in our DFT code, 3 runs (101 atoms): 585 to 1,388 s each on 16 vCPUs (AMD EPYC, Intel Xeon)."]}